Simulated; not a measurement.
{"formula": "Li6MnFe2O6", "space_group": "C2/m", "property": "band gap", "method": {"name": "HSE06, without phonons or spin–orbit coupling", "program": "dft", "known_error": "In our tests on 44 magnetic insulators of 3d metals, HSE06 missed the measured gap, mostly an edge of absorption, by 0.7 eV on average, and was usually too wide."}, "notes": ["The least direct gap is taken within one spin.", "HSE06's band edges were sought on its k-mesh, at points where the ground state's bands lie at or near their edges, and where its own levels pointed to a narrower gap. So a place that symmetry doesn't fix is usually taken from those bands, and is only rough.", "Excitations within a partly filled d shell can absorb light far below this gap.", "Coordinates of k are in the reciprocal axes of the conventional cell.", "The remaining notes are on the crystal's structure and ground state.", "r²SCAN+U can choose the wrong magnetic order, or give one to a crystal that really has none."], "caution": "The crystal's structure or ground state is in some doubt; see the notes after the results.", "structure": {"cell": {"a": 11.507, "b": 3.257, "c": 7.594, "beta": 108.45}, "sites": [["Li", "4i", 0.0099, 0, 0.6536], ["Li", "4i", 0.3206, 0, 0.0103], ["Li", "4i", 0.3455, 0, 0.3258], ["Mn", "2a", 0, 0, 0], ["Fe", "4i", 0.3316, 0, 0.6692], ["O", "4i", 0.1454, 0, 0.536], ["O", "4i", 0.1926, 0, 0.133], ["O", "4i", 0.4806, 0, 0.2037]], "relaxed_in": "r²SCAN+U (U = 1.7 eV on Mn and 2.5 eV on Fe)", "starting_structure": "a calculated one from the Materials Project"}, "values": {"band_gap_eV": 3.24, "gap_type": "indirect, but nearly direct", "valence_top_at": "near k = (0.08, 0.47, −0.5)", "conduction_bottom_at": "near k = (1, 0.43, 0)", "least_direct_gap_eV": 3.27, "least_direct_gap_at": "near k = (0.03, 0.54, −0.09)", "sizes_of_the_largest_moments_within_atomic_spheres_μB": {"Mn": 4.18, "Fe": 3.41, "O": 0.12}}, "ground_state": {"method": "r²SCAN+U", "program": "dft", "energy_above_hull_meV_per_atom": 63, "band_gap_eV": 2.8, "magnetic_order": "ferrimagnetic", "kind_of_order_is_decided_in_this_method": false}, "notes_on_the_results": {"notes": ["Both edges belong to the minority spin.", "The remaining notes are on the crystal's structure and ground state.", "The lowest calculated mixture of competing phases rests on the fitted energy of Fe, with which that metal's compounds are usually off by 0.1 eV for each of its atoms, and seldom by over 0.3. Alloys and other metal-rich compounds of Fe are left out in r²SCAN+U, and one of them might lower the mixture.", "The magnetic order is undecided, since the lowest states are too close to rank with confidence."]}, "run_times": {"this_property": ["HSE06 single point with band energies, 2 runs (15 atoms, 60 k-points, bands at 6 k-points, spin-polarised): 31 to 69 s each on 16 vCPUs (Intel Xeon).", "PBEsol+U single point, 2 runs (15 atoms, 25 k-points, spin-polarised): 9 to 16 s each on 4 vCPUs (Intel Xeon).", "PBEsol+U search for the lowest filling of the orbitals (15 atoms, 25 k-points, spin-polarised, light settings): 25 s on 4 vCPUs (Intel Xeon).", "Together these used 30 vCPU-minutes."]}}